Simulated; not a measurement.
{"formula": "AlNpO3", "space_group": "R-3c", "property": "relaxed structure and formation energy", "method": {"name": "r²SCAN+U (U = 1 eV on Np)", "program": "dft", "known_error": "On 18 oxides and halides of Np and Pu in our tests, each left out of the fit of its elements' energies, it missed measured formation enthalpies by 0.04 eV per atom on average, but, partly against estimated enthalpies, it put some halides 0.05 to 0.27 too low."}, "notes": ["A learned potential took the relaxation's first steps, and DFT finished it. No distortion of lower symmetry was looked for, except any that an order of spins or orbitals brings, so the crystal may be unstable against one.", "The values with spin–orbit coupling rest on a further run, with no atom moved and the spins started along c. All the others leave it out.", "The hull is built from a list of measured and predicted phases of these elements, in the same method. Most of those were relaxed by a learned potential and then loosely by DFT, which in a few left the potential's cell as it was.", "The energies of the metals with a U, and of O₂, F₂ and Cl₂, each have a shift that is fitted to measured formation enthalpies.", "The formation energy is relative to fcc Al, Np's fitted energy and O₂'s fitted energy.", "The moments on neptunium are the spins alone, without the orbital moment, which opposes the spin and is usually as large or larger. The real moments on neptunium, and their order, may be quite different, or they may vanish.", "Neptunium has no stable isotope, so this crystal is radioactive.", "The formation energy isn't corrected for spin–orbit coupling.", "In our tests on NpO₂ and PuO₂, the gap in r²SCAN+U was 0.9 to 1.4 eV too narrow (against the measured gaps in McCleskey et al., J. Appl. Phys. 113, 013515, 2013).", "With spin–orbit coupling a gap in r²SCAN+U is usually too narrow, so it needn't be nearer the real one than the gap without.", "r²SCAN+U can choose the wrong magnetic order, or give one to a crystal that really has none."], "caution": "Some of these results are doubtful; see the notes after them.", "values": {"formation_energy_eV_per_atom": -3.503, "energy_above_hull_meV_per_atom": 0, "band_gap_eV": 2.33, "gap_is_direct": true, "least_direct_gap_eV": 2.33, "density_g_per_cm3": 9.74, "volume_Å3_per_atom": 10.64, "magnetic_order": "antiferromagnetic", "kind_of_order_is_decided_in_this_method": true, "net_moment_μB_per_formula_unit": 0.0, "band_gap_with_spin_orbit_eV": 1.91, "dimensions_of_bonding": 3, "is_polar": false, "nearest_neighbours_Å": {"Al–O": 1.89, "Np–O": 2.51}, "neighbours": {"Al": "6 O at 1.89 Å [AlO₆ octahedron]", "Np": "12 O (3 at 2.51, 6 at 2.66 and 3 at 2.81 Å) [NpO₁₂ cuboctahedron]", "O": "2 Al at 1.89 Å (171° apart) and 4 Np (1 at 2.51, 2 at 2.66 and 1 at 2.81 Å)"}, "shortest_distances_of_other_pairs_Å": {"Al–Np": 3.25, "Al–Al": 3.76, "Np–Np": 3.76}, "lowest_mixture_of_other_formulas": [{"formula": "Al2O3", "space_group": "R-3c", "share_of_atoms": 0.5, "formation_energy_eV_per_atom": -3.397, "structure_is_from": "the Materials Project"}, {"formula": "Np2O3", "space_group": "Ia-3", "share_of_atoms": 0.5, "formation_energy_eV_per_atom": -3.405, "structure_is_by_analogy": true}], "energy_above_that_mixture_meV_per_atom": -102}, "structure": {"cell": {"a": 5.326, "c": 12.99}, "sites": [["Al", "6b", 0, 0, 0], ["Np", "6a", 0, 0, 0.25], ["O", "18e", 0.4717, 0, 0.25]], "relaxed_in": "r²SCAN+U (U = 1 eV on Np)", "before_relaxation": {"source": "a calculated one from the Open Quantum Materials Database", "space_group": "R-3c", "cell": {"a": 5.327, "c": 12.977}, "sites": [["Al", "6b", 0, 0, 0], ["Np", "6a", 0, 0, 0.25], ["O", "18e", 0.4724, 0, 0.25]]}}, "notes_on_the_results": {"notes": ["Through its 6 O, Al shares faces with 8 Np, and corners with 6 Al (Al–O–Al 171°). Through its 12 O, Np shares faces with 8 Al and 6 Np, and corners with 12 Np.", "Another structure of this formula, one from OQMD in space group Imma, is level with the crystal, and has nearly the same volume.", "Occupations of the f shells' natural orbitals, out of 1 for each spin, with U = 1 eV on Np: Np, majority 1.00, 0.99 × 3, 0.04 × 3 and minority 0.04 × 3, 0.01 × 4. These 5f orbitals are found without spin–orbit coupling, which would mix them, so the real states are combinations of them.", "The electrons with a U may settle in several states, and this is the lowest that a search found in this cell. The orbitals with a U have less symmetry than the starting structure, and the atoms were free to follow.", "The band gap is direct, at Γ."]}, "run_times": {"relaxation_and_ground_state": ["The learned potential PET-OMat, first guess at the structure, which DFT may not use (10 atoms): 9 s on 4 vCPUs (AMD EPYC).", "r²SCAN+U single point, 10 runs (spin-polarised): from 17 s (10 atoms, 4×4×4 k-mesh, light settings) to 66 s (20 atoms, 32 k-points, light settings) on 4 vCPUs (Intel Xeon), summing to 6.7 min.", "r²SCAN+U search for the lowest filling of the orbitals, 2 runs (10 atoms, 3×3×3 k-mesh, spin-polarised, light settings): 20 to 50 s each on 4 vCPUs (Intel Xeon).", "r²SCAN+U relaxation, 2 runs (10 atoms, 108 k-points, spin-polarised): 84 s (5 steps) and 3.5 min (9 steps) on 4 vCPUs (Intel Xeon).", "r²SCAN+U relaxation, 2 runs (10 atoms, 7×7×7 k-mesh, spin-polarised): 39 s (2 steps) and 64 s (5 steps) on 16 vCPUs (Intel Xeon).", "r²SCAN+U single point with band energies (10 atoms, 7×7×7 k-mesh, bands at 90 k-points, spin-polarised): 45 s on 16 vCPUs (Intel Xeon).", "r²SCAN+U single point with band energies, 2 runs (10 atoms, spin-polarised): 23 s (4×4×4 k-mesh, bands at 8 k-points) and 61 s (7×7×7 k-mesh, bands at 3 k-points) on 4 vCPUs (Intel Xeon).", "r²SCAN+U+SOC single point with band energies (10 atoms, 4×4×4 k-mesh, bands at 8 k-points): 96 s on 4 vCPUs (Intel Xeon).", "r²SCAN+U+SOC single point with band energies (10 atoms, 4×4×4 k-mesh, with a search for the band edges over many further k-points): 57 s on 16 vCPUs (Intel Xeon).", "Together these used 2.0 vCPU-hours."]}}